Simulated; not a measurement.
{"formula": "PdAuZn", "space_group": "Cm", "property": "plasma frequency and Fermi velocity", "method": {"name": "r²SCAN", "program": "The DFT code and BoltzTraP2 26.3.1", "known_error": "In our tests on 28 metals, its plasma frequencies missed the measured ones by 13% in the median and were mostly too high, most of all in the magnets Fe and FeSn, at 1.7 and 2.6 times the measured."}, "notes": ["BoltzTraP2 interpolated the bands from 614 irreducible k-points. The sums over the Fermi surface are at 300 K, without spin–orbit coupling. The plasma frequency is Drude's, unscreened. All electrons are taken to have one mean free path λ, which isn't calculated. Correlations that make electrons heavier are left out."], "values": {"plasma_frequency_eV": 6.49, "rms_fermi_velocity_1e5_m_per_s": 10.9, "resistivity_times_mean_free_path_1e-16_ohm_m2": 13.0, "lowest_plasma_frequency_eV": 4.56, "highest_plasma_frequency_eV": 8.16, "resistivity_times_mean_free_path_along_best_axis_1e-16_ohm_m2": 8.53, "resistivity_times_mean_free_path_along_worst_axis_1e-16_ohm_m2": 24.0}, "structure": {"cell": {"a": 8.578, "b": 3.954, "c": 5.572, "beta": 103.74}, "sites": [["Pd", "2a", 0, 0, 0], ["Pd", "2a", 0.3231, 0, 0.6893], ["Au", "2a", 0.3271, 0, 0.1859], ["Au", "2a", 0.6531, 0, 0.3757], ["Zn", "2a", 0.6659, 0, 0.8682], ["Zn", "2a", 0.9851, 0, 0.5243]], "relaxed_in": "r²SCAN", "starting_structure": "a calculated one from the Open Quantum Materials Database"}, "ground_state": {"method": "r²SCAN", "program": "dft", "energy_above_hull_meV_per_atom": 31, "magnetic_order": "none"}, "notes_on_the_results": {"notes": ["The plasma frequency is 8.16 eV at 9° from a, 6.24 along b and 4.56 at 9° from the normal to the ab plane, with a root mean square of 6.49. On their own k-mesh, these sums have 0.21 states per eV and atom at the Fermi level.", "The resistivity times λ is 8.53 × 10⁻¹⁶ Ω m² at 9° from a, 14.0 along b and 24.0 at 9° from the normal to the ab plane, with a harmonic mean of 13.0."]}, "run_times": {"this_property": ["r²SCAN single point with band energies, 3 runs (6 atoms, 480 k-points): from 12 s (bands at 262 k-points) to 24 s (bands at 614 k-points) on 16 vCPUs (AMD EPYC), summing to 52 s.", "BoltzTraP2, band interpolation and Boltzmann transport, 2 runs (6 atoms, 4 bands): 12 s (614 irreducible k-points) and 13 s (262 irreducible k-points) on 4 vCPUs (AMD EPYC).", "Together these used 16 vCPU-minutes."]}}